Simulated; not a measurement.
{"formula": "CsGdCdSe3", "space_group": "Cmcm", "property": "a lanthanide's 4f levels, the gap with them, and whether a valence holds", "method": {"name": "r²SCAN+U on the 4f shell, starting from the crystal as relaxed in r²SCAN+rVV10", "program": "our DFT code", "settings": {"U": 5, "valence": 3}, "run_in": "r²SCAN+U, with Gd³⁺ and U = 5 eV", "in_general": "The crystal is recalculated, unmoved, with U on the 4f electrons, their spins usually parallel, without spin–orbit coupling or multiplets. Gaps are mostly too narrow: at U = 5 eV, EuO gets 0.3 eV in its measured cell, against 0.9 measured (Steeneken, arXiv:1203.6771), and less if relaxed without U. Trivalent ions' 4f levels lie 1.5 to 2.5 eV too low against anions' states, which widens Ce³⁺'s gaps. Our DFT code or VASP gives the states and their weights on the 4f shell, and our own scripts steer the shell to its valence and read the levels from those weights.", "caveats": ["Against an anion's states this method often puts a trivalent ion's 4f levels 1.5 to 2.5 eV too low, as measured gaps show.", "The U of 5 eV was chosen here among published values, partly by the measured gaps of the lanthanides' sesquioxides, which may have included this crystal."]}, "values": {"band_gap_with_the_4f_electrons_by_r²SCAN+U_in_eV": 2.39, "position_of_the_highest_filled_4f_level_by_r²SCAN+U_in_eV": -7.4, "position_of_the_lowest_empty_4f_level_by_r²SCAN+U_in_eV": 4.5, "whether_the_4f_shell_keeps_its_valence_in_r²SCAN+U": true}, "structure": {"cell": {"a": 4.281, "b": 15.797, "c": 11.156}, "sites": [["Cs", "4c", 0, 0.2571, 0.25], ["Gd", "4a", 0, 0, 0], ["Cd", "4c", 0, 0.5423, 0.25], ["Se", "4c", 0, 0.9403, 0.25], ["Se", "8f", 0, 0.3782, 0.5463]], "relaxed_in": "r²SCAN+rVV10", "starting_structure": "a measured one from the Crystallography Open Database"}, "notes_on_the_results": {"notes": ["4f levels: our DFT code calculated the crystal again in r²SCAN+U, with U − J = 5 eV on Gd's 4f electrons, which are in the valence, without spin–orbit coupling and without moving an atom. It started Gd as Gd³⁺, 4f⁷, with all 4f spins parallel.", "The shell keeps that count. Its empty orbitals take 0.03 electrons more, by mixing with the neighbours' states.", "The highest filled 4f level is centred 7.4 eV below the top of the filled states that are less than half 4f, and the lowest empty one 4.5 eV above that top. Against an anion's states this method often puts a trivalent ion's 4f levels 1.5 to 2.5 eV too low, as measured gaps show.", "Band gap with the 4f electrons: 2.39 eV, from states that are 0% 4f to states that are 0% 4f.", "The spin moment on Gd is 7.04 μB, and the net spin moment 7.00 μB per formula unit."]}, "run_times": {"this_calculation": ["Our DFT code, r²SCAN+U ground state and band edges (12 atoms, 20 k-points, spin-polarised): 52 s on 16 vCPUs (AMD EPYC)."]}}